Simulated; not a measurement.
{"formula": "FeSe2", "space_group": "Pnnm", "property": "dielectric response", "method": {"name": "r²SCAN perturbation theory, at 0 K", "program": "dft", "known_error": "In our tests against measurements, in r²SCAN, electronic permittivities over 5, in transition metals' compounds, were typically 16% too high (12 crystals), and static ones from 20 to 40 were 16% off (20, mostly measured at room temperature)."}, "notes": ["In our tests on crystals that have gaps under 1.5 eV and no Pb or Bi, the electronic permittivity was up to 40% off.", "The indices and the reflectance, at normal incidence, hold well below the gap and above the vibrations, and the polarisability is by Clausius and Mossotti's relation. A single permittivity is a mean over directions, and the single index and the reflectance follow from the mean electronic permittivity. The principal indices are listed lowest first, and the birefringence is their spread.", "Tensors have x along a and y in the plane of a and b, and a Born tensor is that of the atom at its site's listed position, with a row for each direction of the field.", "The listed frequencies are harmonic, at Γ and transverse, with each degenerate set given once. Stability away from Γ wasn't calculated."], "caution": "Some of these results are doubtful; see the notes after them.", "structure": {"cell": {"a": 4.783, "b": 5.759, "c": 3.583}, "sites": [["Fe", "2a", 0, 0, 0], ["Se", "4g", 0.2134, 0.3697, 0]], "relaxed_in": "r²SCAN", "starting_structure": "a measured one from the Crystallography Open Database"}, "values": {"static_permittivity": 23.1, "electronic_permittivity": 18.1, "ionic_permittivity": 5.02, "refractive_index": 4.25, "principal_refractive_indices": [3.957, 4.272, 4.513], "birefringence": 0.557, "reflectance_below_the_gap": 0.384, "electronic_polarisability_Å3_per_formula_unit": 10.0, "static_permittivity_tensor": [[26.9, 0, 0], [0, 24.5, 0], [0, 0, 17.9]], "electronic_permittivity_tensor": [[20.4, 0, 0], [0, 18.3, 0], [0, 0, 15.7]], "born_charges_e": [{"site": "Fe", "mean": -4.05, "tensor": [[-4.48, -0.19, 0], [-0.84, -4.6, 0], [0, 0, -3.08]]}, {"site": "Se", "mean": 2.03, "tensor": [[2.24, -0.41, 0], [-0.54, 2.3, 0], [0, 0, 1.54]]}], "infrared_active_frequencies_cm-1": [172, 216, 259, 264, 299, 314, 317], "permittivity_that_each_adds": [0.21, 0.37, 0.46, 0.81, 1.0, 1.42, 0.76], "other_optical_frequencies_cm-1": [153, 187, 190, 194, 227, 243, 268, 270], "highest_polar_longitudinal_frequency_cm-1": 353}, "ground_state": {"method": "r²SCAN", "program": "dft", "energy_above_hull_meV_per_atom": 21, "magnetic_order": "none"}, "notes_on_the_results": {"notes": ["The least direct gap is only 1.31 eV in r²SCAN, whose gaps are usually too narrow, so the electronic permittivity and the figures that follow from it may be too large. In our tests r²SCAN's ε∞ was 7% above measurement in GaAs, but 29% in Cu₂O, whose band edge has d states.", "Of the 5.02 that the ions add to the mean permittivity, 1.42 comes from the vibration at 314 cm⁻¹ (kinetic energy 72% Fe and 28% Se), 1.00 from that at 299 cm⁻¹ (86% Fe and 14% Se) and 0.81 from that at 264 cm⁻¹ (81% Fe and 19% Se). The lowest vibration that adds 0.1 or more is at 172 cm⁻¹ (91% Se), and adds 0.21. The polar vibrations' mean frequency, weighted by what each adds and taken over inverse squares, is 275 cm⁻¹.", "The lowest optical vibration's kinetic energy is 64% Se and 36% Fe, and the highest one's 74% Fe and 26% Se.", "The structure's symmetry forbids piezoelectricity.", "The remaining notes are on the crystal's structure and ground state.", "At its size, the gap in r²SCAN is typically 20 to 40% too narrow, by our tests, and can be under half the real one."]}, "run_times": {"this_property": ["r²SCAN DFPT Γ-point phonons, permittivity and Born charges with their ground state (6 atoms, 240 k-points, 960-point k-mesh for the field's response in a reduced basis): 3.4 min on 16 vCPUs (AMD EPYC)."]}}